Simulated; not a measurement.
{"formula": "La4MgIn12", "space_group": "Im-3m", "property": "optical response and colour of a metal", "method": {"name": "r²SCAN", "program": "dft", "known_error": "In our tests on 21 metals, its reflectance near 633 nm missed the measured one by 4 percentage points in the median, but by 19 to 28 in copper, TiN and AuAl₂, and in an earlier test by 38 in VN."}, "notes": ["The spectrum is that of independent particles, without local fields or spin–orbit coupling. The free electrons' damping isn't calculated, but taken as 0.1 eV. The transitions between bands are smeared by 0.1 eV, and their lifetimes, which would smooth peaks and dips, are left out.", "A reflectance is a flat surface's at normal incidence, and the colour is that of its mirror reflection in daylight. They and ε are means over polarisations. The film is free-standing and has that mean ε, and the sunlight is AM1.5G. The sphere is far smaller than the wavelength, and a value for a range is a mean over photon energy.", "r²SCAN misplaces the f levels of La, so the transitions from or to them are unreliable.", "The lowest plasmon is taken as the first energy at which ε₁ rises through zero with an ε₂ under 2, or under 5 if that zero is sharp. The strongest peak of energy loss can lie far higher. Over 8 eV ε₁ often grazes zero, so the plasmon can be many eV wide, and another zero could have counted. Its energy hasn't been tested against measurement."], "structure": {"cell": {"a": 9.714}, "sites": [["La", "8c", 0.25, 0.25, 0.25], ["Mg", "2a", 0, 0, 0], ["In", "12d", 0.25, 0, 0.5], ["In", "12e", 0.3011, 0, 0]], "relaxed_in": "r²SCAN", "starting_structure": "a calculated one from the Alexandria database"}, "values": {"unscreened_plasma_energy_of_free_electrons_eV": 3.82, "lowest_plasmon_eV": 11.64, "interband_onset_eV": null, "reflectance_percent": {"450 nm": 62, "550 nm": 69, "633 nm": 69, "650 nm": 70}, "permittivity_at_633_nm": {"ε1": -14, "ε2": 19}, "interband_ε2": {"0.5 eV": 75, "0.75 eV": 70, "1 eV": 55, "1.25 eV": 49, "1.5 eV": 35, "2 eV": 19, "3 eV": 11, "5 eV": 7.7}, "plasmonic_quality_−ε1/ε2_at_633_nm": 0.7, "colour_CIELAB": {"L*": 86, "a*": -1, "b*": 5, "C*": 5}, "sunlight_absorbed_by_an_opaque_piece_percent": 30, "daylight_through_a_10_nm_film_percent": 24, "absorption_of_a_small_sphere_in_water_um2_per_um3": {"400 to 700 nm": 17, "700 to 1350 nm": 3.2}, "mean_interband_ε2_from_800_to_2500_nm": 56}, "ground_state": {"method": "r²SCAN", "program": "dft", "energy_above_hull_meV_per_atom": 11, "magnetic_order": "none"}, "notes_on_the_results": {"notes": ["With the transitions between bands, the lowest plasmon lies at 11.64 eV, where the mean ε₁ rises through zero and ε₂, with the free electrons' part, is 0.18.", "The mean ε₂ of the transitions between bands is already over 1 at 0.3 eV, the lowest energy that is looked at, so no onset is given. A clear window, in which it stays under 1 just above the plasmon, is looked for only where the plasmon lies under 5 eV.", "The absorption of a small sphere of it in water has no strong, clear peak between 0.5 and 5 eV, but rises to 68 μm² per μm³ by 5 eV. The sphere's plasmon needs ε₁ near −3.5 and a small ε₂."]}, "run_times": {"this_property": ["r²SCAN single point with independent-particle optics (17 atoms, 5×5×5 k-mesh, 280 bands, k·p interpolation between the k-points): 2.5 min on 4 vCPUs (AMD EPYC)."]}}